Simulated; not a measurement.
{"formula": "Bi3In5S12", "space_group": "C2/m", "property": "band gap under pressure", "method": {"name": "r²SCAN, from cells of slightly less and more volume with the shape and atoms relaxed, at 0 K", "program": "dft", "known_error": "In our tests of r²SCAN on nine mostly stiff crystals without moments, the gap's dE/d ln V was on average 1.0 eV from the measured one and its dE/dP 7 meV per GPa, though a soft crystal's error per GPa can be many times that."}, "notes": ["The slopes leave out spin–orbit coupling, which can change them.", "The remaining notes are on the crystal's structure and ground state.", "With spin–orbit coupling a gap in r²SCAN is usually too narrow, so it needn't be nearer the real one than the gap without."], "caution": "Some of these results are doubtful; see the notes after them.", "values": {"gap_slope_with_pressure_meV_per_GPa": -5.4, "gap_slope_with_log_volume_eV": 0.24, "least_direct_gap_slope_with_log_volume_eV": 0.67, "hydrostatic_bulk_modulus_GPa": 43.7}, "structure": {"cell": {"a": 33.42, "b": 3.893, "c": 14.465, "beta": 90.37}, "sites": [["Bi", "4i", 0.1344, 0, 0.4855], ["Bi", "4i", 0.3228, 0, 0.7698], ["Bi", "4i", 0.447, 0, 0.2903], ["In", "2a", 0, 0, 0], ["In", "2c", 0, 0, 0.5], ["In", "4i", 0.0699, 0, 0.22], ["In", "4i", 0.2179, 0, 0.9161], ["In", "4i", 0.3264, 0, 0.2799], ["In", "4i", 0.4022, 0, 0.0058], ["S", "4i", 0.0057, 0, 0.3186], ["S", "4i", 0.0621, 0, 0.9013], ["S", "4i", 0.1144, 0, 0.6816], ["S", "4i", 0.1251, 0, 0.1028], ["S", "4i", 0.1931, 0, 0.3483], ["S", "4i", 0.2217, 0, 0.7372], ["S", "4i", 0.2277, 0, 0.0902], ["S", "4i", 0.3185, 0, 0.459], ["S", "4i", 0.3376, 0, 0.1016], ["S", "4i", 0.397, 0, 0.6897], ["S", "4i", 0.4473, 0, 0.473], ["S", "4i", 0.4661, 0, 0.8947]], "relaxed_in": "r²SCAN", "starting_structure": "a calculated one from the Materials Project"}, "ground_state": {"method": "r²SCAN", "program": "dft", "energy_above_hull_meV_per_atom": 10, "band_gap_eV": 1.65, "band_gap_with_spin_orbit_eV": 1.53, "magnetic_order": "none"}, "notes_on_the_results": {"notes": ["With 2% less and more volume (steps of 0.02 in ln V), and the shape and atoms relaxed, the pressure changes by +0.95 and −0.80 GPa, which is a bulk modulus of 43.7 GPa. Each 1% of volume changes a by 0.55%, b by 0.21% and c by 0.24%, and the angles too.", "The r²SCAN gap changes by −2 meV when squeezed and by +7 meV when stretched, so dE/d ln V is 0.24 eV and dE/dP is −5.4 meV per GPa. The two sides differ, so that slope is rough.", "The least direct gap changes by −17 meV when squeezed and by +10 meV when stretched, so its dE/d ln V is 0.67 eV and its dE/dP is −15.3 meV per GPa. The two sides differ, so that slope is rough.", "A slope of under 1 eV in the volume is within the method's error, so even its sign is unsure.", "The remaining notes are on the crystal's structure and ground state.", "The crystal's relaxation began in space group P1 with 40 atoms in the primitive cell, and ended within 0.03 Å of the higher symmetry of space group C2/m.", "The ground state's band edges weren't searched for again with spin–orbit coupling, so its gap with that may be too wide.", "Spin–orbit coupling narrows the gap in r²SCAN little, if at all. In our tests on such compounds of Pb, Bi or Po, that gap was typically 20 to 30% narrower than HSE06's, which may itself be too wide."]}, "run_times": {"this_property": ["r²SCAN relaxation in a fixed cell, 11 runs (40 atoms, 48 k-points): from 97 s (3 steps) to 3.6 min (8 steps) on 16 vCPUs (AMD EPYC), summing to 30 min.", "r²SCAN single point with band energies, 3 runs (40 atoms): from 26 s (10 k-points, bands at 27 k-points) to 52 s (12 k-points, bands at 29 k-points) on 16 vCPUs (AMD EPYC), summing to 1.8 min.", "Together these used 8.3 vCPU-hours."]}}